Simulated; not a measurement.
{"formula": "La3Pd3Ge", "space_group": "Imm2", "property": "optical response and colour of a metal", "method": {"name": "r²SCAN", "program": "dft", "known_error": "In our tests on 21 metals, its reflectance near 633 nm missed the measured one by 4 percentage points in the median, but by 19 to 28 in copper, TiN and AuAl₂, and in an earlier test by 38 in VN."}, "notes": ["The spectrum is that of independent particles, without local fields or spin–orbit coupling. The free electrons' damping isn't calculated, but taken as 0.1 eV. The transitions between bands are smeared by 0.1 eV, and their lifetimes, which would smooth peaks and dips, are left out.", "A reflectance is a flat surface's at normal incidence, and the colour is that of its mirror reflection in daylight. They and ε are means over polarisations. The film is free-standing and has that mean ε, and the sunlight is AM1.5G. The sphere is far smaller than the wavelength, and a value for a range is a mean over photon energy.", "r²SCAN misplaces the f levels of La, so the transitions from or to them are unreliable.", "The lowest plasmon is taken as the first energy at which ε₁ rises through zero with an ε₂ under 2, or under 5 if that zero is sharp. The strongest peak of energy loss can lie far higher. Over 8 eV ε₁ often grazes zero, so the plasmon can be many eV wide, and another zero could have counted. Its energy hasn't been tested against measurement."], "values": {"unscreened_plasma_energy_of_free_electrons_eV": 2.76, "least_unscreened_plasma_energy_over_polarisations_eV": 2.23, "polarisation_of_plasmon_and_onset": "along b", "lowest_plasmon_eV": 11.1, "interband_onset_eV": null, "reflectance_percent": {"450 nm": 46, "550 nm": 51, "633 nm": 57, "650 nm": 58}, "permittivity_at_633_nm": {"ε1": -5.2, "ε2": 16}, "interband_ε2": {"0.5 eV": 48, "0.75 eV": 41, "1 eV": 46, "1.25 eV": 33, "1.5 eV": 28, "2 eV": 15, "3 eV": 10, "5 eV": 7.0}, "plasmonic_quality_−ε1/ε2_at_633_nm": 0.33, "colour_CIELAB": {"L*": 77, "a*": 2, "b*": 6, "C*": 6}, "sunlight_absorbed_by_an_opaque_piece_percent": 43, "daylight_through_a_10_nm_film_percent": 32, "width_of_hyperbolic_range_eV": 0.0, "absorption_of_a_small_sphere_in_water_um2_per_um3": {"400 to 700 nm": 20, "700 to 1350 nm": 5.0}, "mean_interband_ε2_from_800_to_2500_nm": 39}, "structure": {"cell": {"a": 4.19, "b": 4.349, "c": 19.058}, "sites": [["La", "2a", 0, 0, 0], ["La", "2a", 0, 0, 0.3626], ["La", "2b", 0, 0.5, 0.1797], ["Pd", "2a", 0, 0, 0.5383], ["Pd", "2a", 0, 0, 0.8368], ["Pd", "2b", 0, 0.5, 0.7479], ["Ge", "2b", 0, 0.5, 0.6175]], "relaxed_in": "r²SCAN", "starting_structure": "a calculated one from the Alexandria database"}, "ground_state": {"method": "r²SCAN", "program": "dft", "energy_above_hull_meV_per_atom": 37, "magnetic_order": "none"}, "notes_on_the_results": {"notes": ["The free electrons' plasma energy is 2.76 eV (3.0 along a, 3.0 along b and 2.2 along c). The plasmon is given for light polarised along b, where the crystal conducts best. That polarisation's ε₁ first rises through zero at 0.60 eV, but with an ε₂ of 50 that is too damped to count as a plasmon. The lowest zero that is sharp, or has little loss, is the plasmon at 11.10 eV.", "For light polarised along b, the ε₂ of the transitions between bands is already over 1 at 0.3 eV, the lowest energy that is looked at, so no onset is given. A clear window, in which it stays under 1 just above the plasmon, is looked for only where the plasmon lies under 5 eV.", "At 633 nm, by axis, ε is −2.0 + 13i along a, −8.6 + 18i along b and −4.8 + 16i along c. Depending on the polarisation, it reflects 50% along a, 63% along b and 57% along c, a contrast of 13 points.", "The absorption of a small sphere of it in water has no strong, clear peak between 0.5 and 5 eV, but rises to 72 μm² per μm³ by 5 eV. The sphere's plasmon needs ε₁ near −3.5 and a small ε₂.", "From 2.08 eV to 3.92 eV, ε₁ is negative for one polarisation and positive for another, and that is the widest of several such stretches. But to count as hyperbolic it has to be larger in size than ε₂ in both, and no such range is 0.05 eV wide. Within that stretch it comes nearest at 2.84 eV, where ε is 3.5 + 10i along a, −3.5 + 11i along b and −1.7 + 9.8i along c."]}, "run_times": {"this_property": ["r²SCAN single point with independent-particle optics (7 atoms, 392 k-points, 196-point k-mesh for the optics, 152 bands, k·p interpolation between the k-points): 87 s on 4 vCPUs (AMD EPYC)."]}}